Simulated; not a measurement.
{"material": "amorphous Zn₄₀Sn₃₉Mg₂₁ oxide", "family": "amorphous oxide semiconductors", "design": {"base": "Zn", "second": "Mg", "second_percent": 21, "third": "Sn", "third_percent": 39, "fourth": null, "fourth_percent": 0}, "nominal_atomic_percent": {"Mg": 8.79, "O": 58.16, "Sn": 16.32, "Zn": 16.74}, "method": "One cell of this glass, which learned potentials quenched from the melt and DFT then relaxed. One cell's values scatter about the glass's. Springs kept the hot anions from pairing. So fast a quench leaves more disorder than a real glass has, and the composition may really crystallise or unmix. VASP then calculated the cells in r²SCAN+rVV10 at one k-point, without spin. A cell counts as relaxed if no force is over 0.15 eV/Å. A learned potential proposes how the ions follow a strain or a field, and directions in which it slides are pinned. That can leave one cell's modulus a fifth too high. The moduli are Voigt's averages, an upper bound. Neighbours are counted within 1.32 times the cation's usual distance to its three nearest anions, and their means are over the cations. The mean bond length averages each kind of bond's median. The formation energy is from the elements' crystals and molecules, whose runs had their own cutoff and k-meshes, with no correction. The electrons' responses are plain r²SCAN's. ε∞ is from our DFT code, by perturbation theory on a 3×3×3 mesh, with the cells as VASP had relaxed them. The ions' part of κ is VASP's, with Born charges from a finite field at one k-point. The spectrum is VASP's, of independent electrons on a 3×3×3 mesh, with the empty bands raised by HSE06's shift. Tauc's line is fitted where α is 30,000 to 200,000 per cm, and no gap is given where it ends well below the cells' lowest transitions. The index is at 633 nm, from our DFT code's ε∞, with that spectrum's dispersion.", "check_against_measurements": {"summary": "Against measurements on dense films and bulk glasses of oxides and oxynitrides, this method's mean error, and its root-mean-square error in a change, were: density 1% low and 5% (45 cases); Young's modulus 18% low and 21% (29 cases); index 1% high and 3% (34 cases); dielectric constant κ 3% low and 37% (76 cases); Tauc gap 13% low and 23% (31 cases, and 1 with no value). Over amorphous materials of all sorts, they were 1% high and 2% for 50 bond lengths, and 1% high and 13% for 53 coordination numbers. No formation energy or thermal conductivity was compared. Those cases had ε∞ from VASP's finite field at one k-point, so the index and κ with our DFT code's ε∞ haven't been compared with measurements.", "properties": {"density": {"bar": "met", "least_change_taken_as_resolved": "12%"}, "Young's modulus": {"bar": "missed, with an error in a change of 21% (23% among films), against a bar of 11% and 64% for predicting no change", "least_change_taken_as_resolved": "26%"}, "refractive index": {"bar": "missed, with an error in a change of 4.1% among films, against a bar of 3.5% and 19% for predicting no change", "least_change_taken_as_resolved": "7%"}, "dielectric constant κ": {"bar": "missed, with an error in a change of 37% (45% among films), against a bar of 15% and 90% for predicting no change", "least_change_taken_as_resolved": "57%"}, "mean bond length": {"bar": "missed, with an error in a change of 2.7% among films, against a bar of 2% and 22% for predicting no change", "least_change_taken_as_resolved": "4%"}, "mean coordination number": {"bar": "missed, with an error in a change of 13% (15% among films), against a bar of 10% and 69% for predicting no change", "least_change_taken_as_resolved": "17%"}}}, "atoms_in_the_cell": {"Mg": 9, "O": 58, "Sn": 16, "Zn": 17}, "density_g_per_cm3": 5.797, "youngs_modulus_gpa": 137.843, "mean_coordination": 5.31, "mean_bond_length_angstrom": 2.049, "formation_energy_ev_per_atom": -1.927, "static_dielectric_constant": 13.327, "refractive_index": 2.033, "bulk_modulus_gpa": 123.676, "shear_modulus_gpa": 52.442, "electronic_dielectric_constant": 3.972, "hse06_gap_between_levels_at_gamma_ev": 2.764, "failures": [], "structure_from_the_learned_potential": {"cubic_cell_side_angstrom": 10.608, "positions_angstrom": {"Mg": [[1.199, 3.633, 6.712], [3.411, 7.388, 9.617], [4.775, 6.475, 2.782], [6.425, 5.306, 0.761], [7.776, 9.785, 8.465], [9.851, 4.95, 1.977], [4.764, 2.27, 1.181], [8.836, 5.224, 4.962], [0.044, 7.686, 4.112]], "O": [[9.709, 3.657, 3.436], [9.605, 9.439, 9.054], [9.223, 6.472, 3.239], [10.456, 1.583, 6.698], [4.979, 5.322, 7.383], [1.907, 7.333, 4.865], [0.972, 8.644, 2.626], [0.089, 6.604, 8.592], [5.241, 6.712, 9.903], [3.551, 3.202, 10.399], [9.416, 9.29, 3.829], [0.905, 0.525, 0.86], [7.075, 4.287, 4.17], [8.519, 1.547, 4.462], [3.453, 0.014, 3.522], [7.967, 6.893, 9.986], [4.704, 2.902, 5.371], [3.954, 9.363, 9.031], [7.184, 8.226, 4.791], [9.235, 4.232, 9.069], [3.818, 0.514, 0.529], [0.584, 3.634, 0.695], [2.762, 7.397, 7.776], [3.177, 2.672, 2.512], [1.58, 5.406, 2.577], [10.471, 6.299, 0.634], [4.183, 5.598, 4.46], [7.98, 4.064, 1.321], [6.474, 4.43, 9.539], [6.109, 0.051, 7.822], [1.37, 3.536, 8.569], [2.005, 5.35, 6.385], [8.948, 1.628, 9.273], [6.049, 0.15, 5.217], [8.661, 9.849, 6.623], [4.124, 8.464, 5.866], [3.477, 7.73, 2.185], [4.732, 4.713, 1.827], [6.478, 7.02, 1.916], [1.788, 0.363, 8.58], [4.486, 2.033, 8.389], [6.708, 9.747, 10.26], [6.3, 1.72, 0.044], [2.378, 5.767, 10.566], [7.018, 9.923, 2.764], [5.998, 2.041, 2.764], [1.541, 8.314, 10.396], [6.862, 8.062, 7.726], [9.88, 3.903, 6.084], [7.109, 2.701, 6.991], [1.718, 3.058, 4.93], [3.546, 0.608, 6.303], [7.613, 5.649, 6.715], [0.685, 0.832, 3.567], [1.05, 9.15, 6.691], [8.969, 1.259, 1.689], [9.91, 6.893, 5.755], [9.107, 8.833, 1.233]], "Sn": [[2.661, 4.183, 1.279], [0.941, 7.117, 6.824], [10.452, 2.262, 4.701], [1.706, 7.177, 1.436], [6.711, 6.169, 8.471], [5.162, 0.346, 9.61], [7.941, 7.986, 2.857], [7.875, 2.827, 2.935], [3.765, 6.472, 6.218], [10.296, 10.254, 2.24], [7.959, 10.266, 4.832], [5.418, 1.521, 6.628], [9.789, 7.833, 10.092], [2.889, 9.648, 7.318], [9.035, 2.824, 7.611], [0.447, 4.901, 9.675]], "Zn": [[3.091, 1.682, 4.702], [4.715, 3.914, 8.979], [2.837, 8.779, 3.83], [7.737, 3.051, 10.177], [2.539, 2.083, 9.034], [2.201, 10.126, 10.315], [2.37, 0.933, 2.154], [8.273, 7.657, 6.39], [10.249, 1.908, 0.143], [6.337, 4.3, 6.032], [5.343, 0.192, 3.333], [7.402, 0.298, 1.041], [6.374, 7.993, 0.158], [5.095, 3.76, 3.63], [10.478, 10.444, 7.61], [2.166, 5.02, 4.377], [5.855, 9.038, 6.38]]}}, "structure_relaxed_by_dft": {"cubic_cell_side_angstrom": 10.6, "positions_angstrom": {"Mg": [[1.209, 3.639, 6.706], [3.412, 7.374, 9.608], [4.777, 6.471, 2.785], [6.413, 5.286, 0.767], [7.755, 9.754, 8.452], [9.851, 4.942, 1.98], [4.761, 2.259, 1.183], [8.828, 5.221, 4.957], [0.038, 7.693, 4.111]], "O": [[9.705, 3.651, 3.439], [9.581, 9.45, 9.064], [9.221, 6.464, 3.237], [10.44, 1.583, 6.696], [4.973, 5.314, 7.387], [1.886, 7.34, 4.86], [0.969, 8.645, 2.621], [0.093, 6.616, 8.585], [5.237, 6.701, 9.896], [3.557, 3.195, 10.397], [9.408, 9.287, 3.825], [0.9, 0.519, 0.853], [7.07, 4.282, 4.165], [8.523, 1.53, 4.449], [3.452, 0.009, 3.511], [7.966, 6.905, 9.967], [4.702, 2.91, 5.38], [3.942, 9.357, 9.025], [7.181, 8.207, 4.779], [9.244, 4.251, 9.053], [3.811, 0.509, 0.534], [0.594, 3.63, 0.69], [2.756, 7.406, 7.771], [3.182, 2.664, 2.513], [1.587, 5.4, 2.576], [10.462, 6.291, 0.638], [4.185, 5.596, 4.46], [7.975, 4.054, 1.321], [6.471, 4.422, 9.54], [6.1, 0.041, 7.814], [1.402, 3.563, 8.562], [2.011, 5.354, 6.378], [8.947, 1.645, 9.268], [6.047, 0.163, 5.204], [8.64, 9.826, 6.624], [4.116, 8.454, 5.845], [3.475, 7.724, 2.185], [4.724, 4.712, 1.831], [6.474, 7.0, 1.911], [1.779, 0.367, 8.579], [4.476, 2.03, 8.379], [6.695, 9.734, 10.248], [6.29, 1.712, 0.046], [2.381, 5.77, 10.557], [7.013, 9.907, 2.75], [5.992, 2.036, 2.762], [1.514, 8.306, 10.388], [6.842, 8.043, 7.71], [9.885, 3.911, 6.076], [7.104, 2.697, 6.976], [1.722, 3.052, 4.926], [3.55, 0.601, 6.294], [7.616, 5.627, 6.714], [0.692, 0.832, 3.561], [1.03, 9.152, 6.694], [8.967, 1.257, 1.685], [9.895, 6.886, 5.749], [9.102, 8.822, 1.231]], "Sn": [[2.664, 4.182, 1.279], [0.936, 7.118, 6.814], [10.449, 2.253, 4.703], [1.701, 7.175, 1.442], [6.715, 6.155, 8.469], [5.155, 0.343, 9.603], [7.938, 7.974, 2.846], [7.871, 2.817, 2.937], [3.767, 6.468, 6.222], [10.283, 10.253, 2.237], [7.951, 10.25, 4.83], [5.418, 1.519, 6.626], [9.791, 7.835, 10.088], [2.871, 9.646, 7.313], [9.026, 2.842, 7.601], [0.458, 4.914, 9.67]], "Zn": [[3.086, 1.672, 4.684], [4.708, 3.913, 8.964], [2.838, 8.775, 3.836], [7.739, 3.046, 10.171], [2.534, 2.082, 9.046], [2.203, 10.109, 10.312], [2.361, 0.928, 2.147], [8.261, 7.644, 6.388], [10.25, 1.911, 0.141], [6.308, 4.303, 6.019], [5.339, 0.18, 3.317], [7.406, 0.294, 1.027], [6.365, 7.984, 0.164], [5.082, 3.748, 3.624], [10.463, 10.448, 7.626], [2.165, 5.008, 4.372], [5.837, 9.041, 6.374]]}}, "run_times": ["r²SCAN response to a field in our DFT code, 4 runs (100 to 103 atoms): 26 to 31 s each on one H100."]}